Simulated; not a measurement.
{"series": "Mg adatoms on faces of Pt", "what_changes": "the face", "about": "These values are gathered from the members' own records, and the series may have further members that aren't given here. A pair of members is compared in the methods that have both. The methods disagree on it if two put it in opposite orders, each by more than any stated margin, and it's otherwise too close to tell if one is within that margin. Signs are counted likewise. A percentage is null where the mean size is within the margin. Agreement between methods doesn't show that they're right.", "quantities": [{"quantity": "barrier for hopping, in the easiest direction, in eV", "methods_and_checks": ["Plane-wave PAW in the DFT code. Sites and paths were searched on a learned potential that was corrected to each member's first method, and were converged in every semilocal one, while any hybrid's values are single points. A barrier for hopping is the highest saddle on the lowest route that was found from the adatom's lowest site to a copy of it, less that site's energy. On flat faces, mostly of metals, r²SCAN+rVV10's barriers have a median error of 26% against 87 measurements, which misses our mark of 20%."], "members": [{"member": "Pt(100)", "r²SCAN+rVV10": 0.8, "PBEsol": 0.763, "RPBE": 0.732}, {"member": "Pt(111)", "note": "Its own record lists a doubt.", "r²SCAN+rVV10": 0.145, "PBEsol": 0.134, "RPBE": 0.126}], "agreement": {"margin": 0.02, "all methods": {"on_each_member's_sign": {"agree": 2, "disagree": 0}, "on_each_pair's_order": {"agree": 1, "disagree": 0}}, "PBEsol against r²SCAN+rVV10": {"on_each_member's_sign": {"agree": 2, "disagree": 0}, "on_each_pair's_order": {"agree": 1, "disagree": 0}, "mean_difference": -0.024, "mean_absolute_difference_as_percent_of_the_mean_size": 5.1, "mean_absolute_difference_in_changes_between_members_as_percent_of_their_mean_size": 4.0}, "RPBE against r²SCAN+rVV10": {"on_each_member's_sign": {"agree": 2, "disagree": 0}, "on_each_pair's_order": {"agree": 1, "disagree": 0}, "mean_difference": -0.0435, "mean_absolute_difference_as_percent_of_the_mean_size": 9.2, "mean_absolute_difference_in_changes_between_members_as_percent_of_their_mean_size": 7.5}}}, {"quantity": "adsorption energy, in eV", "methods_and_checks": ["Plane-wave PAW in the DFT code. Sites and paths were searched on a learned potential that was corrected to each member's first method, and were converged in every semilocal one, while any hybrid's values are single points. An adsorption energy is from the clean slab and the free atom, and is negative where the atom binds. Against 26 measured adsorption energies of metal atoms, nearly all on metals, r²SCAN+rVV10's median error is 26% (0.53 eV; always guessing the measured median gives 15%), and it binds too strongly in 21. That misses our mark of 10%."], "members": [{"member": "Pt(100)", "r²SCAN+rVV10": -4.188, "PBEsol": -3.94, "RPBE": -3.25}, {"member": "Pt(111)", "note": "Its own record lists a doubt.", "r²SCAN+rVV10": -3.507, "PBEsol": -3.26, "RPBE": -2.661}], "agreement": {"margin": 0.02, "all methods": {"on_each_member's_sign": {"agree": 2, "disagree": 0}, "on_each_pair's_order": {"agree": 1, "disagree": 0}}, "PBEsol against r²SCAN+rVV10": {"on_each_member's_sign": {"agree": 2, "disagree": 0}, "on_each_pair's_order": {"agree": 1, "disagree": 0}, "mean_difference": 0.248, "mean_absolute_difference_as_percent_of_the_mean_size": 6.4, "mean_absolute_difference_in_changes_between_members_as_percent_of_their_mean_size": 0.1}, "RPBE against r²SCAN+rVV10": {"on_each_member's_sign": {"agree": 2, "disagree": 0}, "on_each_pair's_order": {"agree": 1, "disagree": 0}, "mean_difference": 0.892, "mean_absolute_difference_as_percent_of_the_mean_size": 23.2, "mean_absolute_difference_in_changes_between_members_as_percent_of_their_mean_size": 13.5}}}]}